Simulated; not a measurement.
{"formula": "NaBaP3O6N3H3", "space_group": "C2/m", "property": "electronic permittivity and Born charges", "method": {"name": "HSE06 perturbation theory, with the ions held, on the structure from r²SCAN", "program": "dft", "known_error": "In our tests of HSE06 on 19 crystals without moments, the electronic permittivity was typically 2% from the measured one, and at worst 35% too low, but no tested crystal was molecular or hydrogen-bonded."}, "notes": ["The indices and the reflectance, at normal incidence, hold well below the gap and above the vibrations, and the polarisability is by Clausius and Mossotti's relation. A single permittivity is a mean over directions, and the single index and the reflectance follow from the mean electronic permittivity. The principal indices are listed lowest first, and the birefringence is their spread.", "Tensors have x along a and y in the plane of a and b, and a Born tensor is that of the atom at its site's listed position, with a row for each direction of the field. An element's sites are numbered in the structure's order.", "The structure's stability wasn't tested in HSE06.", "The remaining notes are on the crystal's structure and ground state.", "The gap in r²SCAN is typically 20 to 30% too narrow, by our tests."], "values": {"electronic_permittivity": 2.65, "refractive_index": 1.63, "principal_refractive_indices": [1.612, 1.625, 1.646], "birefringence": 0.034, "reflectance_below_the_gap": 0.057, "electronic_polarisability_Å3_per_formula_unit": 16.9, "electronic_permittivity_tensor": [[2.69, 0, 0.03], [0, 2.6, 0], [0.03, 0, 2.66]], "born_charges_e": [{"site": "Na", "mean": 1.22, "tensor": [[1.16, 0, -0.06], [0, 1.15, 0], [-0.01, 0, 1.33]]}, {"site": "Ba", "mean": 2.8, "tensor": [[2.81, 0, 0.01], [0, 2.77, 0], [-0.05, 0, 2.84]]}, {"site": "P1", "mean": 3.08, "tensor": [[3.39, 0, 0.14], [0, 2.94, 0], [-0.33, 0, 2.91]]}, {"site": "P2", "mean": 3.07, "tensor": [[3.02, -0.15, 0.03], [-0.05, 3.1, 0.2], [0.23, -0.02, 3.07]]}, {"site": "O1", "mean": -1.59, "tensor": [[-1.57, 0, -0.11], [0, -1.07, 0], [-0.19, 0, -2.14]]}, {"site": "O2", "mean": -1.66, "tensor": [[-2.45, 0, -0.28], [0, -1.04, 0], [0.06, 0, -1.5]]}, {"site": "O3", "mean": -1.63, "tensor": [[-1.65, 0.54, 0.03], [0.65, -2.05, -0.28], [0.04, -0.26, -1.18]]}, {"site": "O4", "mean": -1.59, "tensor": [[-1.96, 0.04, -0.39], [-0.1, -1.25, -0.07], [-0.51, 0.07, -1.55]]}, {"site": "N1", "mean": -1.65, "tensor": [[-1.52, 0, 0.12], [0, -2.09, 0], [-0.02, 0, -1.35]]}, {"site": "N2", "mean": -1.6, "tensor": [[-1.32, 0.32, 0.17], [0.21, -1.57, -0.26], [0.23, -0.19, -1.91]]}, {"site": "H1", "mean": 0.46, "tensor": [[0.93, 0, 0.01], [0, 0.14, 0], [0.12, 0, 0.32]]}, {"site": "H2", "mean": 0.42, "tensor": [[0.54, -0.03, 0.24], [0, 0.38, -0.15], [0.22, -0.18, 0.36]]}]}, "structure": {"cell": {"a": 10.831, "b": 10.33, "c": 7.923, "beta": 115.48}, "sites": [["Na", "4g", 0, 0.1787, 0], ["Ba", "4i", 0.4311, 0, 0.1933], ["P", "4i", 0.1994, 0, 0.4152], ["P", "8j", 0.2061, 0.1427, 0.7409], ["O", "4i", 0.1084, 0, 0.208], ["O", "4i", 0.3512, 0, 0.4741], ["O", "8j", 0.1176, 0.2436, 0.7701], ["O", "8j", 0.1403, 0.3492, 0.1584], ["N", "4i", 0.166, 0, 0.8108], ["N", "8j", 0.1595, 0.1284, 0.5111], ["H", "4i", 0.0669, 0, 0.7951], ["H", "8j", 0.0787, 0.1831, 0.4251]], "relaxed_in": "r²SCAN", "starting_structure": "a measured one from the Crystallography Open Database"}, "ground_state": {"method": "r²SCAN", "program": "dft", "energy_above_hull_meV_per_atom": 0, "magnetic_order": "none"}, "run_times": {"this_property": ["HSE06 single point (34 atoms, 9 k-points): 14 s on 16 vCPUs (AMD EPYC).", "HSE06 DFPT permittivity and Born charges with their ground state (34 atoms, 9 k-points, further k-points of its own for the field's response): 1.9 min on 16 vCPUs (Intel Xeon).", "Together these used 34 vCPU-minutes."]}}